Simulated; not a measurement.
{"formula": "Pb3O4", "space_group": "P4_2/mbc", "property": "Seebeck coefficient against doping and temperature", "of": {"carriers": "electrons"}, "method": {"name": "Boltzmann equation at a constant relaxation time, on HSE06's bands with spin–orbit coupling, as our own script fitted them to its levels and r²SCAN's", "program": "The DFT code and BoltzTraP2 26.3.1", "known_error": "In our only tests with gaps over 1 eV in r²SCAN, on three oxides and TiCoSb, whose gaps reach 2.2 eV, it fell short of all 14 measured coefficients, typically by a third. Our checks add no k-points between the lines that a note describes, so a value can occasionally be off by several times what they show, above all where many bands cross near an edge, as in a supercell."}, "notes": ["Each mass is that of one parabolic band with as many electrons and the same conductivity or Seebeck coefficient.", "The values without an axis are for grains of all orientations side by side.", "While one sign of carrier conducts, the coefficient depends on how the relaxation time changes with energy, and not on its length. The second set of values has scattering in proportion to the density of states, which in doped crystals missed measurements by more, nearly always falling short, and sometimes had the wrong sign.", "The highest power factor is sought among the dopings of 10¹⁷ to 10²¹ per cm³ that give the coefficient the carriers' own sign, and leave the Fermi level within 0.5 eV of the gap.", "Doping only moves the Fermi level in the static crystal's bands, which is crude at 10²¹ per cm³. Phonon drag and polarons are left out, and whether the crystal can be so doped or so heated isn't calculated.", "The remaining notes are on the crystal's structure and ground state.", "The gap in r²SCAN is typically 20 to 30% too narrow, by our tests."], "caution": "Some of these results are doubtful; see the notes after them.", "values": {"net_doping_per_cm3": [1e+18, 1e+19, 1e+20, 1e+21], "seebeck_coefficient_microvolt_per_K": {"300 K": [-364, -178, -53, null], "600 K": [-457, -263, -102, null], "900 K": [-513, -317, -141, null]}, "seebeck_coefficient_with_scattering_by_density_of_states_microvolt_per_K": {"300 K": [-317, -136, -27, null], "600 K": [-403, -211, -58, null], "900 K": [-454, -259, -88, null]}, "seebeck_coefficient_by_axis_microvolt_per_K": {"a": {"300 K": [-364, -177, -52, null], "600 K": [-455, -261, -100, null], "900 K": [-510, -314, -138, null]}, "c": {"300 K": [-366, -180, -55, null], "600 K": [-460, -266, -106, null], "900 K": [-518, -322, -147, null]}}, "conductivity_over_relaxation_time_1e18_per_ohm_m_s": {"300 K": [0.074, 0.72, 6.3, null], "600 K": [0.069, 0.68, 6.1, null], "900 K": [0.064, 0.63, 5.8, null]}, "conductivity_over_relaxation_time_by_axis_1e18_per_ohm_m_s": {"a": {"300 K": [0.076, 0.75, 6.4, null], "600 K": [0.071, 0.69, 6.2, null], "900 K": [0.065, 0.64, 5.8, null]}, "c": {"300 K": [0.068, 0.67, 6.1, null], "600 K": [0.065, 0.64, 5.9, null], "900 K": [0.061, 0.61, 5.7, null]}}, "fermi_level_above_the_conduction_band_bottom_eV": {"300 K": [-0.04, 0.03, 0.19, null], "600 K": [-0.15, -0.02, 0.18, null], "900 K": [-0.27, -0.08, 0.15, null]}, "conductivity_mass_in_electron_masses": {"300 K": [0.38, 0.39, 0.45, null], "600 K": [0.41, 0.42, 0.46, null], "900 K": [0.44, 0.45, 0.49, null]}, "seebeck_mass_in_electron_masses": {"300 K": [0.37, 0.37, 0.39, null], "600 K": [0.38, 0.38, 0.4, null], "900 K": [0.39, 0.39, 0.4, null]}, "highest_power_factor_over_relaxation_time_1e10_W_per_m_K2_s": {"300 K": 2.4, "600 K": 6.6, "900 K": 12}, "doping_at_that_power_factor_per_cm3": {"300 K": 2e+19, "600 K": 5e+19, "900 K": 1e+20}, "seebeck_coefficient_at_that_power_factor_microvolt_per_K": {"300 K": -133, "600 K": -138, "900 K": -139}, "gap_of_these_bands_eV": 2.04}, "structure": {"cell": {"a": 8.902, "c": 6.631}, "sites": [["Pb", "4d", 0, 0.5, 0.25], ["Pb", "8h", 0.1453, 0.1641, 0], ["O", "8g", 0.3289, 0.8289, 0.25], ["O", "8h", 0.0945, 0.6342, 0]], "relaxed_in": "r²SCAN", "starting_structure": "a measured one from the Crystallography Open Database"}, "ground_state": {"method": "r²SCAN", "program": "dft", "energy_above_hull_meV_per_atom": 0, "magnetic_order": "none"}, "notes_on_the_results": {"notes": ["The bands are r²SCAN's, corrected by a fit to HSE06's own levels at 35 k-points. Near the edges the fit misses a point that is left out of it by about 3 meV, on average.", "The bands have a gap of 2.04 eV, against a gap of 1.48 eV in r²SCAN with spin–orbit coupling.", "Within 0.3 eV of their bottom, the conduction bands have minima at Γ (one valley).", "The sums count the calculated bands' states within 1.2 eV of the band edges, with BoltzTraP2's limit on the Fermi function's argument (fd._FD_XMAX) set to 60. For the second set, our script finds the mean squared velocity at each energy in bins of 0.005 meV, on up to eight randomly shifted k-meshes.", "BoltzTraP2 interpolated the bands from 226 k-points that symmetry leaves distinct, and misses further points near the edges by about 1 meV. The crystal's lattice planes lie up to 8.9 Å apart, so each k-point near a band edge was put on a line of 12 across the zone, at right angles to those planes. As a check, the sums were repeated with lines of half as many, with other random shifts. That changes the given tables of Seebeck coefficients and conductivities by 1% or less, with a coefficient's size taken as at least 86 μV/K and at most 500.", "A null Seebeck coefficient at one doping is where the Fermi level would lie over 0.5 eV beyond the gap, which wasn't calculated."]}, "run_times": {"this_property": ["r²SCAN+SOC single point with band energies, 9 runs (28 atoms, 16 k-points): from 24 s (bands at 4 k-points) to 3.9 min (bands at 42 k-points) on 16 vCPUs, summing to 14 min.", "Gaussian-process model of a hybrid's correction to the bands, 3 runs: 2 to 3 s each on 4 vCPUs (AMD EPYC), summing to 8 s.", "HSE06+SOC single point with band energies, 5 runs (28 atoms, 8 k-points, bands at 6 k-points, light settings): 2.7 to 3.2 min each on 32 vCPUs (AMD EPYC), summing to 15 min.", "BoltzTraP2, band interpolation and Boltzmann transport, 2 runs (28 atoms, 10 bands): 5 s (158 irreducible k-points) and 8 s (226 irreducible k-points) on 4 vCPUs (AMD EPYC).", "BoltzTraP2, band interpolation and search for valleys (28 atoms, 10 bands, 107 irreducible k-points): 3 s on 4 vCPUs (AMD EPYC).", "Together these used 12 vCPU-hours."]}}